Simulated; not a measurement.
{"formula": "ZrPt5Zn4", "space_group": "P4/mmm", "property": "orbital make-up of the electronic states", "method": {"name": "r²SCAN, with Löwdin's projections of the states", "program": "our DFT code", "known_error": "In our tests on 61 crystals, our DFT code and VASP agreed within 0.05 eV on a centre and 1 point on a share nine times in ten, but another choice of orbitals often changes a share by 10 to 60% of itself, and typically moves a centre by 0.1 eV, or by 0.3 for an early metal's d and 0.7 for a metal's p."}, "notes": ["Our DFT code projects the states on free atoms' orbitals, made orthogonal by Löwdin's method, and our own script averages over energy, so counts and shares are approximate.", "A shell's centre is the mean energy of the middle 80% of its filled states, over all its element's atoms, and its marks are the means around their 10% and 90% points. Its count includes its share of the bonds, so a formally empty shell has one too.", "In our tests against measurement (in arXiv:1505.05245 and arXiv:2007.11150), r²SCAN put the d states of Zn and Cd 1.6 to 3.2 eV too high.", "Energies are from the Fermi level, and states are counted down to −12 eV, or −17 for Zr 4d and Zn 3d. A shell may have gaps between its marks, so its centre is a mean and needn't be a level. Weight in a distant band can pull a mark far out, and the centre too.", "Densities of states are of both spins, and are converged to about 5%, except beside narrow peaks and in dips. Those at the Fermi level are averaged over about 0.1 eV, so beside a steep edge they take in its tail.", "The rest of the states lies in shells that aren't named, such as most elements' outer s, or in no orbital, as between the atoms. Most metals' empty p shells aren't projected on, so their neighbours' counts and shares take in part of that weight.", "These states are calculated without spin–orbit coupling, which would split Pt 5d."], "caution": "The crystal's structure or ground state is in some doubt; see the notes after the results.", "values": {"filled_shells": {"Zr 4d": {"electrons_per_atom": 3.0, "centre_eV": -2.79, "lower_mark_eV": -5.3, "upper_mark_eV": -0.3}, "Pt 5d": {"electrons_per_atom": 9.2, "centre_eV": -3.65, "lower_mark_eV": -6.1, "upper_mark_eV": -1.9}, "Zn 3d": {"electrons_per_atom": 10.0, "centre_eV": -7.59, "lower_mark_eV": -8.0, "upper_mark_eV": -6.4}}, "states_at_the_fermi_level_per_eV_per_atom": 0.39, "mean_states_per_eV_per_atom_in_ranges_from_the_fermi_level": {"−1.5 to 0 eV": 0.34, "−0.3 to 0 eV": 0.38, "0 to 0.3 eV": 0.37, "0 to 1.5 eV": 0.4}, "shares_at_the_fermi_level_percent": {"Pt 5d": 41, "Zr 4d": 20, "Zn 3d": 1, "the rest": 38}, "states_at_the_fermi_level_per_eV_per_atom_of_its_element": {"Zr 4d": 0.78, "Pt 5d": 0.32, "Zn 3d": 0.007}}, "structure": {"cell": {"a": 3.045, "c": 16.1}, "sites": [["Zr", "1a", 0, 0, 0], ["Pt", "1d", 0.5, 0.5, 0.5], ["Pt", "2h", 0.5, 0.5, 0.1201], ["Pt", "2h", 0.5, 0.5, 0.3121], ["Zn", "2g", 0, 0, 0.2165], ["Zn", "2g", 0, 0, 0.4058]], "relaxed_in": "r²SCAN", "starting_structure": "a calculated one from the Alexandria database"}, "ground_state": {"method": "r²SCAN", "program": "our DFT code", "energy_above_hull_meV_per_atom": 75, "magnetic_order": "ferromagnetic", "kind_of_order_is_decided_in_this_method": false}, "notes_on_the_results": {"notes": ["Within 1.5 eV of the Fermi level the density of states, per eV and atom and averaged over about 0.1 eV, is highest (0.52) at −1.25 eV. Within 1.5 eV of the Fermi level it is lowest (0.22) at −0.65 eV.", "The remaining notes are on the crystal's structure and ground state.", "The magnetic order is undecided, since the lowest states are too close to rank with confidence. DFT often gives a metal weak moments that the real one lacks, so this one's may not be real."]}, "run_times": {"this_property": ["Our DFT code, r²SCAN single point with density of states (10 atoms, 432 k-points, 1,936-point k-mesh for the density of states, spin-polarised): 31 s on 16 vCPUs (AMD EPYC)."]}}